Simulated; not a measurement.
{"formula": "Ca2Ni3Si5", "space_group": "Ibam", "property": "electric field gradients and quadrupole couplings", "method": {"name": "r²SCAN", "program": "our DFT code", "known_error": "In our tests on 74 crystals, 83 quadrupole couplings of various elements lay typically 10% from the measured ones, and within 25% four times in five, though small ones can be far off."}, "notes": ["The gradients are for atoms at rest. Vzz is the tensor's principal value of largest size. A coupling is the size of eQVzz/h, for the isotope's tabulated quadrupole moment Q (Stone, IAEA, INDC(NDS)-0833, 2021). A site's number counts its element's sites in the structure's order."], "caution": "Some of these results are doubtful; see the notes after them.", "values": {"sites": {"Ca": {"Vzz_1e21_V_per_m2": 1.26, "asymmetry": 0.33, "Vzz_axis": "at 60° to its shortest bond (to Si)", "isotope": "43Ca", "quadrupole_coupling_size_MHz": 1.24, "highest_NQR_line_MHz": 0.263}, "Ni1": {"Vzz_1e21_V_per_m2": 2.09, "asymmetry": 0.93, "isotope": "61Ni", "quadrupole_coupling_size_MHz": 8.19, "highest_NQR_line_MHz": 4.65}, "Ni2": {"Vzz_1e21_V_per_m2": -1.52, "asymmetry": 0.38, "isotope": "61Ni", "quadrupole_coupling_size_MHz": 5.97, "highest_NQR_line_MHz": 3.06}, "Si1": {"Vzz_1e21_V_per_m2": -2.1, "asymmetry": 0.71}, "Si2": {"Vzz_1e21_V_per_m2": -3.43, "asymmetry": 0.46}, "Si3": {"Vzz_1e21_V_per_m2": -3.46, "asymmetry": 0.05}}}, "structure": {"cell": {"a": 9.718, "b": 11.171, "c": 5.579}, "sites": [["Ca", "8j", 0.2382, 0.3688, 0], ["Ni", "4a", 0, 0, 0.25], ["Ni", "8j", 0.1151, 0.6324, 0], ["Si", "4b", 0.5, 0, 0.25], ["Si", "8g", 0, 0.2367, 0.25], ["Si", "8j", 0.1486, 0.1068, 0]], "relaxed_in": "r²SCAN", "starting_structure": "a calculated one from the Open Quantum Materials Database"}, "ground_state": {"method": "r²SCAN", "program": "our DFT code", "energy_above_hull_meV_per_atom": 0, "magnetic_order": "none"}, "notes_on_the_results": {"notes": ["The gradient at Ni1 and Ni2 is less sure than the known error says. In our repeats of gradients over 0.3 × 10²¹ V/m² that passed our other checks, our DFT code's and VASP's sizes differed by over a quarter at 17 of 48 sites of Ni and 12 of 44 of Ir, against 4% of all others.", "At Ni1, Ni2, Si1, Si2 and Si3, a coarser mesh of k-points may change the gradient by up to a quarter, or by 0.04 × 10²¹ V/m² where it is small.", "Where the asymmetry is near 1, Vzz's sign and axis say little."]}, "run_times": {"this_property": ["Our DFT code, r²SCAN single point with electric field gradients, 2 runs (20 atoms): 19 s (375 k-points) and 27 s (720 k-points) on 16 vCPUs (AMD EPYC)."]}}